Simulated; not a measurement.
{"subject": "Diffusion of one Mo adatom on Ta(110) with Bi in a quarter of its top layer", "series": ["Adatoms on Ta(110) with Bi in a quarter of its top layer, in which the adatom changes", "Mo adatoms on Ta(110), with a solute in a quarter of its top layer, in which the solute changes"], "substrate": "The cell has Bi₄Ta₆₀ and one adatom, in 11.41 × 11.41 Å at 109°, and is 22.5 Å high. It was cut from the bcc crystal (a = 3.294 Å in r²SCAN+rVV10), with close-packed rows along x, and its lowest 32 atoms are held. The added element's arrangement is a chosen model, p(2×2), and wasn't compared with others, such as mixed, clustered or misfitted ones. The clean slab was relaxed in each semilocal method, also from one random shake, which found nothing lower by over 0.02 eV. The lowest site's slab was also relaxed without its adatom. It ended under that clean slab, by 0.13 eV in r²SCAN+rVV10 (with atoms moved by up to 0.8 Å), 0.05 eV in PBEsol (with atoms moved by up to 0.7 Å) and 0.22 eV in RPBE (with atoms moved by up to 0.8 Å). So there adsorption energies count from that reconstructed layer, which this cell's size may select, and whose arrangement the site may or may not share. The clean surface's other values, the changes from it and the names of places are of the first structure. No other reconstruction was tried, whatever the real face does.", "method": {"r²SCAN+rVV10": "Plane-wave PAW in the DFT code, with a cutoff of 450 eV (the middle of a smooth one), 3 × 3 k-points centred on Γ, Gaussian smearing of 0.15 eV extrapolated to zero, and a dipole correction. Spin is collinear, with a free moment. Each site and saddle is converged to 0.03 eV/Å on DFT's own forces, and each saddle's DFT curvature along its path is negative or nearly zero, unless a doubt says otherwise. Forces had an SCF tolerance of 1e-6 eV an atom, which is looser than the default. Each energy had the default, and the program's search for lower electronic states.", "PBEsol": "Converged in the same way at its own lattice constant (-0.4%), with a cutoff of 420 eV. r²SCAN+rVV10's points didn't give its barriers, so it had a search of its own, from those paths.", "RPBE": "Converged in the same way at its own lattice constant (+1.4%), with a cutoff of 420 eV. r²SCAN+rVV10's points didn't give its barriers, so it had a search of its own, from those paths.", "search": "The learned potential PET-MAD-S v1.6.0 and then PET-OMat-S v1.0.0, corrected to this case's 64 r²SCAN+rVV10 points, proposed the structures. From 13 unlike places it found 7 sites and traced 13 paths between sites, and 6 exchanges with one surface atom, of which DFT followed the lowest if it came within about 0.6 eV of the hops. Every energy here is DFT's, but which sites a saddle joins, and the stability of each point in other directions, rest on that corrected potential.", "left_out": "The energies have no zero-point or thermal part, and no spin–orbit coupling. The cell is neutral, and the surface has no defects but those named."}, "known_errors": ["No measurement on a strained, capped, alloyed or partly covered metal was compared. Against 87 measured barriers on flat faces, mostly of metals, r²SCAN+rVV10's median error is 26% (0.08 eV), more often too high than too low, which misses our mark of 20%. Between cases that share an adatom or a substrate and differ by over 0.1 eV, it has the right order in 169 of 186 pairs, with a mean error of 47% of the mean difference. The measurements have errors too, and those of different laboratories sometimes differ severalfold. On the 67 that all three have, the median errors are 25% in r²SCAN+rVV10, 26% in PBEsol and 19% in RPBE.", "Against 26 measured adsorption energies of metal atoms, nearly all on metals, r²SCAN+rVV10's median error is 26% (0.53 eV; always guessing the measured median gives 15%), and it binds too strongly in 21. That misses our mark of 10%.", "A harder search from other starts, begun on another potential, was made for 24 random cases of this sort. It changed none of 31 barriers by over 0.03 eV, and 2 more had a value in only one of the searches. Rearranged structures are only met by chance, and it met one over 0.1 eV below the usual search's lowest in 1 of those cases. In one its lowest site was 1.6 eV (20%) higher.", "In 15 random cases on flat metals, two more layers with a finer k-mesh and more vacuum changed barriers by a mean of 0.01 eV (2% of their mean size) and at most 0.03 eV, and adsorption energies by a mean of 0.04 eV (1% or less of their mean size) and at most 0.14 eV. In 1 case the larger cell gave no barrier. In one more the two cells' lowest sites were unlike structures, 2.8 eV apart.", "In 11 random cases on flat metals, a wider cell changed barriers by a mean of 0.01 eV (3% of their mean size) and at most 0.07 eV, and adsorption energies by a mean of 0.04 eV (1% of their mean size) and at most 0.11 eV. In one more the two cells' lowest sites were unlike structures, 1.1 eV apart."], "meanings": "An adsorption energy is from the clean slab and the free atom, and is negative where the atom binds. A barrier for hopping is the highest saddle on the lowest route that was found from the adatom's lowest site to a copy of it, less that site's energy. A structure counts as rearranged, and not as a site, if an atom of the slab has left its place, or if the adatom lies over 2 Å below where it would touch the slab from above (by covalent radii). In an exchange the adatom takes a surface atom's place, and that atom becomes the adatom. Its barrier also counts from the lowest site.", "doubts": ["Some of these results are doubtful; see the notes after them."], "energies_eV": {"barrier for exchange with a surface atom": {"r²SCAN+rVV10": 0.331, "PBEsol": 0.381}, "adsorption energy": {"r²SCAN+rVV10": -3.966, "PBEsol": -5.052, "RPBE": -3.808}, "energy after an exchange, from the adatom's lowest site": {"r²SCAN+rVV10": -2.769}, "adsorption energy in the rearranged structure": {"r²SCAN+rVV10": -6.735}}, "not_found": ["The barrier for hopping in the easiest direction isn't given, as the searches disagree on the route. r²SCAN+rVV10's has its top at 1.09 eV, and at 1.01 in RPBE, whose own search found another at 0.90. Which of them is right wasn't settled.", "Nor is the barrier for hopping in any other direction.", "The barrier for exchange with a surface atom isn't given in RPBE, as its search lost a lower site."], "agreement_between_methods": ["The adsorption energy spans 1.244 eV among these 3 methods, or 29% of their mean size.", "They agree on the sign of each energy that more than one of them gives."], "routes_in_r²SCAN+rVV10": {"barrier for exchange with a surface atom": "On the corrected potential the Bi atom that is pushed out ends 3.3 Å from where the adatom was."}, "sites_and_saddles_in_r²SCAN+rVV10": {"lowest site": {"nearest_neighbours_A": "1 Ta at 2.38, 1 Ta at 2.58, 1 Ta at 2.60", "height_over_the_clean_slab's_outermost_atom_A": 0.59, "most_displaced_atom_of_the_slab": "Bi, by 1.32 Å, with its neighbours 1 Ta at 2.84, 1 Ta at 2.87, 1 Ta at 2.94, 1 Ta at 3.19, 1 Ta at 3.35 Å", "adatom's_Bader_charge_e": -0.42, "adatom's_Hirshfeld_moment_muB": 0.0, "change_in_the_work_function_eV": 0.0, "atoms_around_the_adatom_A": "Mo 0.00 0.00 0.00; Ta -1.60 -1.19 -1.29; Ta -1.42 1.73 -1.29; Ta 1.51 1.72 -1.24; Bi 2.56 -0.97 -0.50; Ta 0.43 0.04 -3.23; Ta 0.44 -3.31 -1.32"}, "saddle of the hop in the easiest direction, whose barrier isn't given": {"energy_over_the_lowest_site_eV": 1.094, "nearest_neighbours_A": "1 Ta at 2.27, 1 Ta at 2.67", "height_over_the_clean_slab's_outermost_atom_A": 0.92, "most_displaced_atom_of_the_slab": "Bi, by 1.09 Å, with its neighbours 1 Ta at 2.93, 1 Ta at 2.95, 1 Ta at 3.02, 1 Ta at 3.05, 1 Ta at 3.19 Å", "adatom's_Bader_charge_e": -0.19, "adatom's_Hirshfeld_moment_muB": 0.0, "adatom's_rough_share_of_the_motion_along_the_path": 0.81, "atoms_around_the_adatom_A": "Mo 0.00 0.00 0.00; Ta -1.35 -0.32 -1.80; Ta 0.74 2.00 -1.60; Bi 2.60 -0.26 -0.87; Ta -0.39 -2.93 -1.51; Ta -2.17 2.44 -1.50; Bi -3.67 0.24 -0.06; Ta 0.73 -1.56 -3.75; Ta -0.34 1.14 -3.96"}, "saddle of the hop in another direction, whose barrier isn't given": {"energy_over_the_lowest_site_eV": 1.127, "nearest_neighbours_A": "1 Ta at 2.30, 1 Ta at 2.56", "height_over_the_clean_slab's_outermost_atom_A": 0.97, "most_displaced_atom_of_the_slab": "Bi, by 1.30 Å, with its neighbours 1 Ta at 2.87, 1 Ta at 2.93, 1 Ta at 2.96, 1 Ta at 3.18, 1 Ta at 3.33 Å", "adatom's_Bader_charge_e": -0.16, "adatom's_Hirshfeld_moment_muB": 0.0, "adatom's_rough_share_of_the_motion_along_the_path": 0.65, "atoms_around_the_adatom_A": "Mo 0.00 0.00 0.00; Ta -1.48 0.38 -1.71; Ta 0.56 -1.82 -1.71; Bi 2.60 0.53 -0.94; Bi -3.64 -0.47 -0.02; Ta -1.31 3.18 -1.61; Ta -2.11 -2.75 -1.63; Ta 1.65 3.18 -1.73; Ta 0.63 1.55 -3.78"}, "saddle of the exchange": {"energy_over_the_lowest_site_eV": 0.331, "nearest_neighbours_A": "1 Ta at 2.36, 1 Ta at 2.45, 1 Ta at 2.73", "height_over_the_clean_slab's_outermost_atom_A": 0.16, "most_displaced_atom_of_the_slab": "Bi, by 1.21 Å, with its neighbours 1 Ta at 2.87, 1 Ta at 2.88, 1 Ta at 2.94, 1 Ta at 3.13, 1 Ta at 3.34 Å", "adatom's_Bader_charge_e": -0.49, "adatom's_Hirshfeld_moment_muB": 0.17, "cell's_moment_muB": 0.11, "adatom's_rough_share_of_the_motion_along_the_path": 0.79, "atoms_around_the_adatom_A": "Mo 0.00 0.00 0.00; Ta 0.38 2.11 -0.98; Ta -1.52 -1.73 -0.83; Ta -2.38 1.07 -0.83; Bi 1.52 -2.22 0.65; Ta -0.32 -0.11 -2.94; Ta 3.12 1.10 -0.83; Ta 2.53 -0.19 -3.11; Ta 0.76 -2.75 -2.89"}, "end of the exchange": {"energy_over_the_lowest_site_eV": -2.769, "nearest_neighbours_A": "1 Ta at 2.67, 1 Ta at 2.68, 2 Ta at 2.70, 1 Ta at 2.76, 1 Ta at 2.80, 1 Bi at 2.85", "height_over_the_clean_slab's_outermost_atom_A": -0.66, "most_displaced_atom_of_the_slab": "Bi, by 2.31 Å, with its neighbours 1 Ta at 2.83, 1 Mo at 2.85, 1 Ta at 3.11, 1 Ta at 3.13 Å", "place": "in the place of the atom that it pushed out", "adatom's_Bader_charge_e": -0.58, "adatom's_Hirshfeld_moment_muB": 0.0, "atoms_around_the_adatom_A": "Mo 0.00 0.00 0.00; Ta 0.86 -2.53 -0.07; Ta -2.67 -0.03 -0.07; Ta 2.70 0.12 0.00; Ta -0.78 2.59 0.00; Ta -0.92 -1.29 -2.26; Ta 0.99 1.40 -2.21; Bi 1.00 1.39 2.28; Ta -1.87 1.40 -2.29; Ta 1.95 -1.29 -2.29; Ta -1.91 -2.69 0.03; Ta 2.02 2.86 0.09"}, "other site 1": {"energy_over_the_lowest_site_eV": 0.066, "nearest_neighbours_A": "1 Ta at 2.47, 1 Ta at 2.51, 1 Ta at 2.56", "height_over_the_clean_slab's_outermost_atom_A": 1.1, "most_displaced_atom_of_the_slab": "Bi, by 0.80 Å", "adatom's_Bader_charge_e": -0.39, "adatom's_Hirshfeld_moment_muB": 0.0, "atoms_around_the_adatom_A": "Mo 0.00 0.00 0.00; Ta 1.27 1.12 -1.80; Ta -0.62 -1.60 -1.84; Ta -1.60 1.06 -1.69; Bi 2.21 -1.67 -1.00; Bi -3.57 -1.41 -1.25; Ta 0.46 -0.25 -4.10"}}, "in_the_other_searches": {"PBEsol": {"lowest site": {"nearest_neighbours_A": "1 Ta at 2.47, 1 Ta at 2.50, 1 Ta at 2.54", "size_of_the_adatom's_moment_muB": 0.0}, "saddle of the easiest hop": {"nearest_neighbours_A": "1 Ta at 2.28, 1 Ta at 2.67", "size_of_the_adatom's_moment_muB": 0.0}}, "RPBE": {"lowest site": {"nearest_neighbours_A": "1 Ta at 2.50, 1 Ta at 2.53, 1 Ta at 2.59", "size_of_the_adatom's_moment_muB": 0.0}, "saddle of the easiest hop": {"nearest_neighbours_A": "1 Ta at 2.33, 1 Ta at 2.70", "size_of_the_adatom's_moment_muB": 0.0}}}, "clean_surface": {"work_function_eV": {"r²SCAN+rVV10": 4.08, "PBEsol": 4.09, "RPBE": 3.83}, "top_layer's_d_band_centre_from_the_Fermi_level_eV": {"r²SCAN+rVV10": {"Ta": 1.09}}}, "free_atom": {"moment_muB": {"r²SCAN+rVV10": 6.0, "PBEsol": 6.0, "RPBE": 6.0}}, "notes_on_the_results": {"doubts": ["The search met a structure in which the atom has gone beneath the surface, or displaced or reacted with its atoms, and which is 2.77 eV lower in r²SCAN+rVV10, 2.82 eV lower in PBEsol and 2.57 eV lower in RPBE. So any barriers are those of a metastable adatom. In r²SCAN+rVV10 that structure is the exchange's end.", "In r²SCAN+rVV10, PBEsol and RPBE a path between sites that is lower than the hop leads down into a rearranged structure, on the corrected potential. It wasn't counted as a hop, so the atom may well sink or react before it hops, and no rates are given.", "At the saddle of the hop in another direction an atom far from the adatom has moved by 0.5 Å, so its energy probably depends on the cell's size.", "At the other site 1 an atom far from the adatom has moved by 0.8 Å, so its energy probably depends on the cell's size."]}, "run_times": ["r²SCAN+rVV10 relaxation of a bulk metal in the DFT code (1 atoms): 12 s on 8 vCPUs (AMD EPYC).", "r²SCAN+rVV10 relaxation of a clean slab (64 atoms): 1,118 s on 16 vCPUs (AMD EPYC).", "search for sites and paths on the learned potential PET-MAD-S v1.6.0 (65 atoms): 448 s on 8 vCPUs (AMD EPYC).", "r²SCAN+rVV10 single points that steer the search in the DFT code, 17 runs (65 atoms): 253 to 1,435 s each on 16 vCPUs (AMD EPYC, AMD EPYC 9755, Intel Xeon).", "search for sites and paths on the learned potential PET-OMat-S v1.0.0, corrected to the DFT points so far, 6 runs (65 atoms): 605 to 2,284 s each on 8 vCPUs (AMD EPYC, Intel Xeon).", "search for sites and paths on the learned potential PET-OMat-S v1.0.0, corrected to the DFT points so far, 29 runs (65 atoms): 384 to 1,921 s each on 16 vCPUs (AMD EPYC, Intel Xeon).", "r²SCAN+rVV10 points that settle a minimum, and its search for lower states, in the DFT code, 3 runs (65 atoms): 1,887 to 3,119 s each on 16 vCPUs (Intel Xeon).", "r²SCAN+rVV10 points that settle a saddle, and its search for lower states, in the DFT code, 4 runs (65 atoms): 3,172 to 6,909 s each on 16 vCPUs (Intel Xeon).", "r²SCAN+rVV10 single point of a clean slab, with the search for lower states, in the DFT code (64 atoms): 1,264 s on 16 vCPUs (Intel Xeon).", "r²SCAN+rVV10 states of a free atom in the DFT code (1 atoms): 25 s on 8 vCPUs (AMD EPYC).", "r²SCAN+rVV10 single points for the adatom's vibrations in the DFT code, 3 runs (65 atoms): 858 to 1,037 s each on 16 vCPUs (Intel Xeon).", "PBEsol relaxation of a bulk metal in the DFT code (1 atoms): 8 s on 8 vCPUs (AMD EPYC).", "PBEsol relaxation of a clean slab, 2 runs (64 atoms): 104 to 1,097 s each on 16 vCPUs (Intel Xeon).", "PBEsol single point of a clean slab, with the search for lower states, in the DFT code (64 atoms): 557 s on 16 vCPUs (AMD EPYC).", "PBEsol states of a free atom in the DFT code (1 atoms): 10 s on 8 vCPUs (AMD EPYC).", "PBEsol points that settle a minimum, and its search for lower states, in the DFT code, 5 runs (65 atoms): 586 to 1,140 s each on 16 vCPUs (AMD EPYC, Intel Xeon, Intel Xeon 6975P-C).", "PBEsol points that settle a saddle, and its search for lower states, in the DFT code, 6 runs (65 atoms): 305 to 1,111 s each on 16 vCPUs (AMD EPYC, Intel Xeon, Intel Xeon 6975P-C).", "PBEsol single points that steer the search in the DFT code, 8 runs (65 atoms): 117 to 841 s each on 16 vCPUs (AMD EPYC, Intel Xeon, Intel Xeon 6975P-C).", "PBEsol single points that steer the search in the DFT code, 3 runs (65 atoms): 10 to 14 s each on one H100.", "PBEsol points that settle a saddle, and its search for lower states, in the DFT code, 3 runs (65 atoms): 57 to 66 s each on one H100.", "PBEsol points that settle a minimum, and its search for lower states, in the DFT code (65 atoms): 43 s on one H100.", "RPBE relaxation of a bulk metal in the DFT code (1 atoms): 9 s on 8 vCPUs (AMD EPYC).", "RPBE relaxation of a clean slab, 2 runs (64 atoms): 44 to 971 s each on 16 vCPUs (Intel Xeon, Intel Xeon 6975P-C).", "RPBE single point of a clean slab, with the search for lower states, in the DFT code (64 atoms): 834 s on 16 vCPUs (Intel Xeon 6975P-C).", "RPBE states of a free atom in the DFT code (1 atoms): 9 s on 8 vCPUs (AMD EPYC).", "RPBE points that settle a minimum, and its search for lower states, in the DFT code, 4 runs (65 atoms): 873 to 1,283 s each on 16 vCPUs (AMD EPYC, Intel Xeon, Intel Xeon 6975P-C).", "RPBE points that settle a saddle, and its search for lower states, in the DFT code, 9 runs (65 atoms): 286 to 2,796 s each on 16 vCPUs (AMD EPYC, AMD EPYC 9755, Intel Xeon, Intel Xeon 6975P-C).", "RPBE single points that steer the search in the DFT code, 11 runs (65 atoms): 83 to 1,900 s each on 16 vCPUs (AMD EPYC, AMD EPYC 9755, Intel Xeon, Intel Xeon 6975P-C).", "RPBE points that settle a minimum, and its search for lower states, in the DFT code, 2 runs (65 atoms): 50 to 52 s each on one H100.", "RPBE points that settle a saddle, and its search for lower states, in the DFT code, 3 runs (65 atoms): 42 to 62 s each on one H100.", "r²SCAN+rVV10 single points that steer the search in the DFT code, 2 runs (65 atoms): 23 to 29 s each on one H100.", "r²SCAN+rVV10 relaxation of a clean slab (64 atoms): 22 s on one H100.", "r²SCAN+rVV10 single point of a clean slab, with the search for lower states, in the DFT code (64 atoms): 55 s on one H100.", "PBEsol relaxation of a clean slab (64 atoms): 18 s on one H100.", "PBEsol single point of a clean slab, with the search for lower states, in the DFT code (64 atoms): 28 s on one H100.", "RPBE relaxation of a clean slab (64 atoms): 18 s on one H100.", "RPBE single point of a clean slab, with the search for lower states, in the DFT code (64 atoms): 28 s on one H100."]}